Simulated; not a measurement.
{"film": "amorphous In–Ga oxide (In:Ga = 1:1)", "defect": "one H in an oxygen vacancy", "method": "Plane-wave PAW DFT in VASP 6.6.1, with the potentials In_d, Ga_d_GW, Zn, O and H, at 450 eV, in a periodic amorphous cell of about 72 metal atoms, made self-consistent at the one k-point (¼, ¼, ¼). Each run begins with a rough one in PBEsol, which in a charged cell gives a BRMIX warning, as it starts from neutral atoms. Every run is a single point at a structure that r²SCAN relaxed in our DFT code, in a cell that a learned potential had quenched. A defect's structure is a minimum from a search about one site. It needn't be the lowest there, nor its charge the stable one. The cell has one defect for about 100 O, and a uniform background cancels any charge. Its O are matched to the perfect film's by the least movement, which also names any vacant site, and a distance from the defect is from the nearest of that site and its H. r²SCAN and LAK are meta-GGAs, and HSE06 is a screened hybrid. A shift is a core electron's binding energy, as XPS sees it, less its element's mean in the perfect cell. An initial-state shift has no hole, and is that of the depth of r²SCAN's 1s level, for the metals too. A shift with the hole comes from the cost in total energy of taking an electron from one atom's O 1s, In 3d, Ga 2p or Zn 2p shell and out of the cell, while the valence electrons relax, without spin, and the atoms and the other core electrons are held. That cost less the 1s level's depth is set against its mean over eight O, or two atoms of that metal, drawn at random from the perfect cell, and the difference is added to the initial-state shift. A defect's cell is aligned with the perfect one on the levels of the half of the atoms that lie furthest from the defect. The atoms described are any hydroxyl's O, the nearest metal to any H on metal and, where electrons are trapped, the nearby metal or pair of metals whose spheres gain most s electrons in r²SCAN. Beside an H, those must also match the metals that hold the electrons in our DFT code. If that leaves no O or no metal, the most changed one is added, which is that within 4 Å whose 1s level the defect moves most, up or down. In, Ga and Zn count as bonded to O within 2.65, 2.35 and 2.5 Å, and to H within 2.45, 2.2 and 2.25, and H to O within 1.3.", "film's_making": "The film is modelled by 8 cubic, periodic and stoichiometric cells of 180 atoms, with no surface and no hydrogen of their own. A learned potential cooled each from a melt, at 10 K/ps from 1,900 to 700 K, at no pressure. r²SCAN relaxed the cells to zero pressure, though a cube keeps a shear stress of about 1 GPa, and aged them: it put a vacancy (neutral, and +2) or a proton at each O, or a hydride beside each metal atom, relaxed, undid that and relaxed again, and kept any form that was over 0.04 eV lower with no O–O or metal–metal bond. A wider search can still find lower ones. A sputtered or ALD film isn't made so, and its structure may differ.", "known_errors": "An initial-state shift can have the wrong sign beside a defect: in our first 450 or so defects, r²SCAN's hole added 0.4 to 1.0 eV at a hydroxyl, and took 0.3 to 1.0 eV from a metal with trapped electrons, 0.2 ± 0.1 from a hydride's metal and 0.1 ± 0.2 from an O beside a vacancy. Beside a charged defect that was alone, with no free carriers, the shifts would be roughly 0.2 eV higher for each positive charge and lower for each negative one, which can be 100% of them, and that isn't added. The few drawn atoms leave the zero of the shifts with a hole unsure by about 0.04 eV, or 8% of a shift of 0.5 eV. In five defects' cells, a cutoff of 600 eV or four k-points moved r²SCAN's shifts by at most 0.01 eV, or 2% of their mean size. Between gases, such shifts were within about 5% of those of PySCF with all electrons, though each metal had only two or three gases. No larger cell was tried, and no second code has repeated a film.", "lab_check": "Against hydroxyls' measured O 1s shifts in eight crystalline hydroxides and oxyhydroxides, r²SCAN's were 14% (0.16 eV) off on average, mostly too small, which passes our bar of 25%. LAK's and HSE06's were 12% off. In amorphous InGaZnO₄, ZnGa₂O₄ and ZnAl₂O₄, seven separations of O 1s from a metal's line, less the same in that metal's own oxide, were 92% (0.23 eV) off in r²SCAN, which misses that bar, though the sources themselves scatter by 0.1 to 0.3 eV. The shifts of metal–metal bonds in GaSe and InSe had the right sign and were 33% too small, but are too few for a test. No shift at a vacancy or a hydride was checked.", "series": "XPS shifts: single H atoms in oxygen vacancies in amorphous In–Ga oxide (In:Ga = 1:1)", "cell": {"name": "cell 4, site 131", "atoms_with_no_defect": "In36 Ga36 O108", "side_Å": 13.31, "film's_density_g/cm³": 6.02}, "charge": "+1", "hydrogen_is": "H on metal", "metals_about_the_vacant_site_in_the_perfect_film": "In2Ga", "atoms_within_4_Å_of_the_defect_or_described_below,_by_their_numbers_in_this_cell,_xyz_in_Å": "the vacant site: -0.17 0.52 -0.19; H 179: 0.00 0.00 0.00; In 29: 0.48 1.48 1.25; In 7: -1.71 -0.69 0.38; O 127: -0.53 2.56 -0.62; O 100: -1.13 0.32 2.29; O 103: 2.38 1.59 0.38; Ga 51: 0.04 2.39 -2.33; O 150: -3.05 0.59 -0.98; O 131: 2.59 -1.13 -0.97; O 140: -1.66 -2.47 -0.80; O 114: -0.24 -1.04 -3.01; O 109: 1.52 1.42 -2.75; O 115: -1.05 -2.53 1.72; O 121: -0.48 3.07 2.14; Ga 48: 3.48 0.37 -0.43; In 14: 1.88 -0.71 -2.92; O 148: -1.24 1.74 -3.51; O 90: 1.26 -1.59 3.16; Ga 46: -1.79 3.96 -0.38; Ga 47: -1.31 -2.50 -2.57; In 10: 0.37 -3.76 0.84; In 35: -0.81 -1.49 3.50; O 80: 1.76 1.49 3.20; O 139: -3.02 3.11 0.77; In 31: -2.27 2.14 2.77", "about_this_form": ["The film doesn't go back once this defect is undone, so its changes include a lasting rearrangement."], "atoms": [{"line": "O 1s of atom 150", "is": "the most changed O within 4 Å", "neighbours_(and_how_many_O_each_metal_has)": "In at 2.10 Å (5 O), In at 2.22 Å (6 O), In at 2.30 Å (5 O), In at 2.35 Å (6 O)", "from_the_defect_Å": 2.99, "in_the_perfect_film": "In at 2.06 Å (5 O), In at 2.08 Å (6 O), In at 2.14 Å (6 O)", "moved_from_there_Å": 0.31, "initial-state_shift_in_r²SCAN_eV": 0.16, "of_which_the_change_from_the_perfect_film_eV": 0.63, "shift_with_the_hole_eV": {"r²SCAN": -0.21, "LAK": -0.2, "HSE06": -0.21}}, {"line": "In 3d of atom 7", "is": "the nearest metal to an H on metal", "neighbours": "O at 2.13, 2.13, 2.24, 2.30 and 2.37 Å; H at 1.88 Å; nearest metal In at 3.15 Å", "from_the_defect_Å": 1.88, "in_the_perfect_film": "O at 2.10, 2.12, 2.14, 2.14, 2.31 and 2.36 Å; nearest metal In at 3.08 Å", "moved_from_there_Å": 0.13, "initial-state_shift_in_r²SCAN_eV": 0.03, "of_which_the_change_from_the_perfect_film_eV": 0.53, "shift_with_the_hole_eV": {"r²SCAN": -0.15, "LAK": -0.15, "HSE06": -0.2}}], "other_atoms_within_4_Å": {"columns": "the atom (and its neighbours), its distance from the defect in Å, its initial-state shift in r²SCAN, and the change in that from the perfect film, in eV", "rows": ["In 29 (5 O and 1 H, was 5 O) 1.85 0.30 0.30", "O 127 (InGa2, was Ga3) 2.11 -0.30 -0.45", "O 100 (In4) 2.58 -0.01 -0.16", "O 103 (InGa2) 2.82 0.21 -0.04", "Ga 51 (4 O) 2.85 -0.02 0.11", "O 131 (In2Ga) 2.99 0.03 -0.08", "O 140 (In2Ga) 3.08 -0.54 0.09", "O 114 (InGa2) 3.19 0.19 0.18", "O 109 (In2Ga) 3.20 -0.03 0.14", "O 115 (In4) 3.23 -0.36 0.03", "O 121 (In3) 3.47 -0.28 -0.31", "Ga 48 (4 O) 3.52 -0.35 -0.11", "In 14 (6 O) 3.55 -0.10 -0.02", "O 148 (InGa2) 3.70 0.54 0.49", "O 90 (InGa2) 3.75 -0.23 -0.11", "Ga 46 (5 O, was 4 O) 3.80 -0.06 -0.12", "Ga 47 (4 O) 3.81 -0.24 -0.01", "In 10 (4 O) 3.87 0.05 0.06", "In 35 (5 O) 3.89 0.09 0.00", "O 80 (In2Ga) 3.95 0.04 -0.34", "O 139 (In3Ga, was In2Ga) 3.97 -0.59 -0.30", "In 31 (6 O) 3.97 -0.05 -0.61"]}, "initial-state_shifts_in_r²SCAN_of_the_cell's_107_O": {"mean_change_from_the_perfect_film_of_the_14_within_4_Å_eV": -0.02, "greatest_eV": {"here": 0.95, "at_the_same_sites_in_the_perfect_film": 0.99}, "number_over_+0.8_eV": {"here": 2, "at_the_same_sites_in_the_perfect_film": 1}}, "rough_addition_to_the_shifts_beside_the_defect_if_it_were_alone,_with_no_background_or_free_carriers,_as_a_point_charge_in_the_film's_calculated_static_permittivity_eV": 0.2, "mean_seconds_for_one_hole_on_16_vCPUs,_with_the_last_two_starting_from_r²SCAN's_orbitals": {"the start in PBEsol": 350, "r²SCAN": 544, "LAK": 590, "HSE06": 3470}, "run_times": ["r²SCAN ground state, with core levels and field gradients, in VASP, 2 runs (180 atoms): 758 to 800 s each on 16 vCPUs (AMD EPYC).", "single points with a core hole in r²SCAN, then LAK, then HSE06, in VASP, 2 runs (180 atoms): 4,786 to 5,126 s each on 16 vCPUs (AMD EPYC, Intel Xeon).", "LAK ground state, with core levels and field gradients, in VASP (180 atoms): 996 s on 16 vCPUs (Intel Xeon).", "HSE06 ground state, with core levels and field gradients, in VASP (180 atoms): 3,857 s on 16 vCPUs (AMD EPYC)."]}